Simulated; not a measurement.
{"formula": "BaAg2In", "space_group": "P6_3/mmc", "property": "electric field gradients and quadrupole couplings", "method": {"name": "r²SCAN", "program": "dft", "known_error": "In our tests on 74 crystals, 83 quadrupole couplings of various elements lay typically 10% from the measured ones, and within 25% four times in five, though small ones can be far off."}, "notes": ["The gradients are for atoms at rest. Vzz is the tensor's principal value of largest size. A coupling is the size of eQVzz/h, for the isotope's tabulated quadrupole moment Q (Stone, IAEA, INDC(NDS)-0833, 2021).", "Spin–orbit coupling is left out, which can move the gradients at and beside In. In our tests it moved some heavy elements' by next to nothing, and Bi's in Bi₂Se₃ by over half."], "caution": "Some of these results are doubtful; see the notes after them.", "values": {"sites": {"Ba": {"Vzz_1e21_V_per_m2": -7.58, "asymmetry": 0.0, "isotope": "137Ba", "quadrupole_coupling_size_MHz": 43.3, "highest_NQR_line_MHz": 21.6}, "Ag": {"Vzz_1e21_V_per_m2": 12.5, "asymmetry": 0.0}, "In": {"Vzz_1e21_V_per_m2": 8.9, "asymmetry": 0.0, "Vzz_axis": "along c", "isotope": "115In", "quadrupole_coupling_size_MHz": 166, "highest_NQR_line_MHz": 27.7}}}, "structure": {"cell": {"a": 4.844, "c": 11.379}, "sites": [["Ba", "2c", "1/3", "2/3", 0.25], ["Ag", "4f", "1/3", "2/3", 0.5441], ["In", "2a", 0, 0, 0]], "relaxed_in": "r²SCAN", "starting_structure": "a calculated one from the Alexandria database"}, "ground_state": {"method": "r²SCAN", "program": "dft", "energy_above_hull_meV_per_atom": 48, "magnetic_order": "none"}, "notes_on_the_results": {"notes": ["At In, a coarser mesh of k-points changes the gradient by 5%.", "By Löwdin's projections, In's p orbital along the axis of Vzz holds 0.87 electrons, and the two across it 0.93 each on average. These counts move charge from anions to cations, so they compare only between sites with like neighbours, and to about 0.03 electron. In our tests an imbalance of under 0.2 electron followed the gradient poorly.", "At Ba and Ag, a coarser mesh of k-points may change the gradient by up to a quarter, or by 0.04 × 10²¹ V/m² where it is small."]}, "run_times": {"this_property": ["r²SCAN single point with electric field gradients (8 atoms, 2,312 k-points): 16 s on 16 vCPUs (AMD EPYC).", "r²SCAN single point with electric field gradients (8 atoms, 1,014 k-points): 33 s on 4 vCPUs (Intel Xeon).", "r²SCAN single point (8 atoms, 500 k-points): 32 s on 4 vCPUs (Intel Xeon).", "Together these used 8.6 vCPU-minutes."]}}